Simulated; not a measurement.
{"formula": "In2SiGeO7", "space_group": "C2/m", "property": "random alloy", "of": {"alloy": "In2(Si1-xGex)2O7", "x": 0.5}, "method": {"name": "r²SCAN on a special quasirandom cell of 110 atoms, at 0 K and without the entropy of mixing; the gap is HSE06's without spin–orbit coupling, self-consistent on one k-point, plus what a dense mesh adds in the end members, and with degenerate band edges averaged", "program": "The DFT code, and icet 4.0 for the arrangement", "known_error": "In our tests on crystals other than halides to which it gave 4 to 6 eV, HSE06 missed 14 measured band gaps by 0.4 eV on average, nearly always too narrow, and 28 edges of absorption by as much, either way; in 15 alloys, mostly of tetrahedral semiconductors, its bowing was 0.2 eV off on average."}, "notes": ["The distances are means over each shared site's 4 nearest atoms.", "Coordinates of k are in the reciprocal axes of the conventional cell."], "caution": "Some of these results are doubtful; see the notes after them.", "values": {"band_gap_eV": 4.26, "band_gap_with_spin_orbit_eV": 4.26, "gap_type": null, "valence_top_at": "near k = (0.29, 0, 0.39)", "conduction_bottom_at": "Γ", "least_direct_gap_eV": 4.28, "bowing_at_this_x_eV": 0.17, "end_members_gaps_in_this_structure_eV": {"In2Si2O7": 4.72, "In2Ge2O7": 3.86}, "mixing_energy_meV_per_atom": 4.1, "interaction_parameter_eV_per_shared_site": 0.09, "formation_energy_eV_per_atom": -2.17, "density_g_per_cm3": 5.36, "volume_Å3_per_atom": 12.46, "volume_above_vegards_law_percent": -0.1, "mean_nearest_neighbour_distances_Å": {"Si–O": 1.63, "Ge–O": 1.74}}, "structure": {"cell": {"a": 6.672, "b": 8.726, "c": 4.827, "beta": 102.65}, "sites": [["In", "4g", 0, 0.3073, 0], [{"Si": 0.5, "Ge": 0.5}, "4i", 0.2265, 0, 0.409], ["O", "2c", 0, 0, 0.5], ["O", "4i", 0.3982, 0, 0.7226], ["O", "8j", 0.2373, 0.1606, 0.2156]], "relaxed_in": "r²SCAN", "starting_structure": "one between the relaxed In2Si2O7 and In2Ge2O7, both begun in the structure of In2Si2O7, which is a measured one from the Crystallography Open Database"}, "ground_state": {"method": "r²SCAN", "program": "dft", "energy_above_hull_meV_per_atom": 6}, "notes_on_the_results": {"notes": ["The direct and indirect gaps are too close to tell which is the smaller.", "The structure is the supercell's average, in In2Si2O7's symmetry, and the atoms lie up to 0.28 Å from its sites. A learned potential took the relaxation's first steps, and DFT finished it.", "The formation energy is relative to tetragonal In, diamond Ge, diamond Si and O₂ molecules.", "The In₂Ge₂O₇ on the hull lies 4 meV per atom below a measured form, which is in space group C2/m (COD 8100988)."]}, "run_times": {"this_property": ["r²SCAN single point, 2 runs (11 atoms): 6 s (80 k-points, spin-polarised) and 20 s (288 k-points) on 4 vCPUs (AMD EPYC).", "r²SCAN relaxation (11 atoms, 80 k-points, 5 steps): 11 s on 4 vCPUs (Intel Xeon 6975P-C).", "r²SCAN single point with band energies (11 atoms, 80 k-points, bands at 148 k-points): 3 s on 16 vCPUs (AMD EPYC).", "r²SCAN single point with band energies (11 atoms, 80 k-points, bands at 30 k-points): 8 s on 4 vCPUs (AMD EPYC).", "The learned potential PET-MAD, first guess at the structure, which DFT may not use (11 atoms): 15 s on 4 vCPUs (AMD EPYC).", "r²SCAN single point, 4 runs (11 atoms): from 8 s (80 k-points) to 13 s (288 k-points) on 4 vCPUs (Intel Xeon), summing to 40 s.", "r²SCAN relaxation (11 atoms, 75 k-points, 5 steps): 10 s on 4 vCPUs (Intel Xeon).", "r²SCAN relaxation (110 atoms, 2×2×2 k-mesh, 5 steps): 79 s on 16 vCPUs (Intel Xeon).", "r²SCAN single point with band energies, 4 runs (11 atoms): from 4 s (10 k-points, bands at 6 k-points) to 13 s (75 k-points, bands at 114 k-points) on 4 vCPUs (Intel Xeon), summing to 27 s.", "r²SCAN single point with band energies (110 atoms, 1 k-point, bands at 7 k-points): 41 s on 16 vCPUs (Intel Xeon).", "The learned potential PET-MAD, relaxations of the shaken end members, with the choice of their supercell (110 atoms): 2.0 min on 4 vCPUs (Intel Xeon).", "HSE06 single point with band energies, 4 runs (11 atoms, bands at 6 k-points): from 6 s (48 k-points) to 19 s (75 k-points) on 16 vCPUs, summing to 56 s.", "icet and the learned potential PET-MAD, search for a special quasirandom structure, and its relaxation to start DFT from (110 atoms): 33 s on 4 vCPUs (Intel Xeon).", "r²SCAN+SOC single point with band energies, 2 runs (11 atoms, 10 k-points, bands at 6 k-points): 10 to 11 s each on 4 vCPUs (Intel Xeon).", "HSE06 single point with unfolded bands (110 atoms, 1 k-point, bands at 6 k-points): 44 min on 16 vCPUs (Intel Xeon).", "Together these used 13 vCPU-hours.", "Its runs, timed or not, include those on its pure end members."]}}